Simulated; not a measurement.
{"formula": "Ca3Pd7Si4", "space_group": "C2/m", "property": "plasma frequency and Fermi velocity", "method": {"name": "r²SCAN", "program": "The DFT code and BoltzTraP2 26.3.1", "known_error": "In our tests on 28 metals, its plasma frequencies missed the measured ones by 13% in the median and were mostly too high, most of all in the magnets Fe and FeSn, at 1.7 and 2.6 times the measured."}, "notes": ["BoltzTraP2 interpolated the bands from 1840 irreducible k-points. The sums over the Fermi surface are at 300 K, without spin–orbit coupling. The plasma frequency is Drude's, unscreened. All electrons are taken to have one mean free path λ, which isn't calculated. Correlations that make electrons heavier are left out."], "values": {"plasma_frequency_eV": 3.08, "rms_fermi_velocity_1e5_m_per_s": 3.87, "resistivity_times_mean_free_path_1e-16_ohm_m2": 21.9, "lowest_plasma_frequency_eV": 2.57, "highest_plasma_frequency_eV": 3.59, "resistivity_times_mean_free_path_along_best_axis_1e-16_ohm_m2": 17.0, "resistivity_times_mean_free_path_along_worst_axis_1e-16_ohm_m2": 30.6}, "structure": {"cell": {"a": 15.56, "b": 4.028, "c": 9.395, "beta": 125.49}, "sites": [["Ca", "2a", 0, 0, 0], ["Ca", "4i", 0.3309, 0, 0.3362], ["Pd", "2c", 0, 0, 0.5], ["Pd", "4i", 0.1702, 0, 0.4193], ["Pd", "4i", 0.3038, 0, 0.958], ["Pd", "4i", 0.4944, 0, 0.7307], ["Si", "4i", 0.1124, 0, 0.8322], ["Si", "4i", 0.3343, 0, 0.7245]], "relaxed_in": "r²SCAN", "starting_structure": "a calculated one from the Alexandria database"}, "ground_state": {"method": "r²SCAN", "program": "dft", "energy_above_hull_meV_per_atom": 42, "magnetic_order": "none"}, "notes_on_the_results": {"notes": ["The plasma frequency is 3.59 eV along b, 3.00 at 8° from the normal to the bc plane and 2.57 at 8° from c, with a root mean square of 3.08. On their own k-mesh, these sums have 0.42 states per eV and atom at the Fermi level.", "The resistivity times λ is 17.0 × 10⁻¹⁶ Ω m² along b, 21.9 at 14° from the normal to the bc plane and 30.6 at 14° from c, with a harmonic mean of 21.9."]}, "run_times": {"this_property": ["r²SCAN single point with band energies, 8 runs (14 atoms, 225 k-points): from 14 s (bands at 85 k-points) to 38 s (bands at 920 k-points) on 16 vCPUs (AMD EPYC), summing to 3.3 min.", "BoltzTraP2, band interpolation and Boltzmann transport, 4 runs (14 atoms): from 4 s (6 bands, 85 irreducible k-points) to 20 s (7 bands, 1,840 irreducible k-points) on 4 vCPUs (AMD EPYC), summing to 33 s.", "Together these used 55 vCPU-minutes."]}}